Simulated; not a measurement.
{"formula": "MnPt15Cu4", "space_group": "P4/mmm", "property": "Bader charges", "method": {"name": "r²SCAN, with Bader's analysis of the density", "program": "our DFT code", "known_error": "In our tests on over 100 crystals, our DFT code's and VASP's mean charges of an element differed by 0.01 e in the median, and by about 0.3 e at most, in perchlorates, where our DFT code's match a calculation with all the electrons."}, "notes": ["Sites are numbered by element in the order of the structure's list, and are given only where an element's atoms differ by 0.05 e or more.", "A Bader charge is not an oxidation state: in a salt it's usually smaller, and in an alloy it also counts how the atoms share the space.", "Our own script averages the atoms' charges, and gives any maximum of the density on a bond between two like atoms of a non-metal or metalloid to those atoms.", "Electrons between the atoms, as in an electride, count as an atom's unless the density has a maximum there.", "The values leave out spin–orbit coupling.", "The remaining notes are on the crystal's structure and ground state.", "A non-collinear magnetic order, of which none was calculated, may be lower.", "r²SCAN can give a metal moments that are too large, or that the real one lacks, and can choose the wrong order."], "values": {"mean_charges_e": {"Mn": 1.14, "Pt": -0.21, "Cu": 0.51}, "charges_of_unlike_sites_e": {"Pt1": -0.37, "Pt2": -0.17, "Pt3": -0.18, "Pt4": -0.17, "Pt5": -0.27, "Pt6": -0.17}, "mean_basin_volumes_Å3": {"Mn": 9.4, "Pt": 16.1, "Cu": 9.9}}, "structure": {"cell": {"a": 3.872, "c": 19.376}, "sites": [["Mn", "1a", 0, 0, 0], ["Pt", "1c", 0.5, 0.5, 0], ["Pt", "2e", 0, 0.5, 0.5], ["Pt", "2h", 0.5, 0.5, 0.2014], ["Pt", "2h", 0.5, 0.5, 0.4006], ["Pt", "4i", 0, 0.5, 0.1018], ["Pt", "4i", 0, 0.5, 0.3011], ["Cu", "2g", 0, 0, 0.2022], ["Cu", "2g", 0, 0, 0.4005]], "relaxed_in": "r²SCAN", "starting_structure": "a calculated one from the Alexandria database"}, "ground_state": {"method": "r²SCAN", "program": "our DFT code", "energy_above_hull_meV_per_atom": 3, "magnetic_order": "antiferromagnetic"}, "run_times": {"this_property": ["Our DFT code, r²SCAN single point with Bader charges (40 atoms, 392 k-points, spin-polarised): 7.3 min on 16 vCPUs (Intel Xeon)."]}}